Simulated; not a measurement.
{"formula": "CsPaV2O8", "space_group": "P-3m1", "property": "electric field gradients and quadrupole couplings", "method": {"name": "r²SCAN", "program": "dft", "known_error": "In our tests on 74 crystals, 83 quadrupole couplings of various elements lay typically 10% from the measured ones, and within 25% four times in five, though small ones can be far off."}, "notes": ["The gradients are for atoms at rest. Vzz is the tensor's principal value of largest size. A coupling is the size of eQVzz/h, for the isotope's tabulated quadrupole moment Q (Stone, IAEA, INDC(NDS)-0833, 2021). A site's number counts its element's sites in the structure's order. The gradients are calculated with harder PAW data than usual, which can change the gradients at elements other than Pa by about a tenth.", "Spin–orbit coupling is left out, which can move the gradients at and beside Pa. In our tests it moved some heavy elements' by next to nothing, and Bi's in Bi₂Se₃ by over half.", "The remaining notes are on the crystal's structure and ground state.", "Few compounds of Pa have been made, so a missing competing phase is likelier than usual.", "Where empty 5f levels set the gap, that in r²SCAN can be far narrower than a hybrid functional's, and we haven't tested it against measurement."], "structure": {"cell": {"a": 5.853, "c": 8.305}, "sites": [["Cs", "1a", 0, 0, 0], ["Pa", "1b", 0, 0, 0.5], ["V", "2d", "1/3", "2/3", 0.2751], ["O", "2d", "1/3", "2/3", 0.0811], ["O", "6i", 0.1704, 0.8296, 0.3439]], "relaxed_in": "r²SCAN", "starting_structure": "a calculated one from the Alexandria database"}, "values": {"sites": {"Cs": {"Vzz_1e21_V_per_m2": -1.13, "asymmetry": 0.0, "isotope": "133Cs", "quadrupole_coupling_size_MHz": 0.094, "highest_NQR_line_MHz": 0.02}, "Pa": {"Vzz_1e21_V_per_m2": -17.6, "asymmetry": 0.0, "Vzz_axis": "along c"}, "V": {"Vzz_1e21_V_per_m2": -2.43, "asymmetry": 0.0, "isotope": "51V", "quadrupole_coupling_size_MHz": 3.06, "highest_NQR_line_MHz": 0.656}, "O1": {"Vzz_1e21_V_per_m2": -0.3, "asymmetry": 0.0, "isotope": "17O", "quadrupole_coupling_size_MHz": 0.185, "highest_NQR_line_MHz": 0.056}, "O2": {"Vzz_1e21_V_per_m2": 2.96, "asymmetry": 0.72, "isotope": "17O", "quadrupole_coupling_size_MHz": 1.83, "highest_NQR_line_MHz": 0.508}}}, "ground_state": {"method": "r²SCAN", "program": "dft", "energy_above_hull_meV_per_atom": 0, "magnetic_order": "none"}, "run_times": {"this_property": ["r²SCAN single point with electric field gradients (12 atoms, 240 k-points, 800 eV cutoff): 41 s on 4 vCPUs (Intel Xeon)."]}}